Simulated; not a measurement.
{"formula": "CsRbTl2Br4", "space_group": "P2/m", "property": "orbital make-up of the electronic states", "method": {"name": "r²SCAN+rVV10, with Löwdin's projections of the states", "program": "our DFT code", "known_error": "In our tests on 61 crystals, our DFT code and VASP agreed within 0.05 eV on a centre and 1 point on a share nine times in ten, but another choice of orbitals often changes a share by 10 to 60% of itself, and typically moves a centre by 0.1 eV, or by 0.3 for an early metal's d and 0.7 for a metal's p."}, "notes": ["Our DFT code projects the states on free atoms' orbitals, made orthogonal by Löwdin's method, and our own script averages over energy, so counts and shares are approximate.", "A shell's centre is the mean energy of the middle 80% of its filled states, over all its element's atoms, and its marks are the means around their 10% and 90% points. Its count includes its share of the bonds, so a formally empty shell has one too.", "Energies are from the valence-band top, and states are counted down to −17 eV. A shell may have gaps between its marks, so its centre is a mean and needn't be a level. Weight in a distant band can pull a mark far out, and the centre too.", "The shares of the highest filled and the lowest empty state are means over any states that are degenerate with them. Those within 0.3 eV can differ, since a flatter band nearby can outweigh that state.", "The rest of the states lies in shells that aren't named, such as most elements' outer s, or in no orbital, as between the atoms. Most metals' empty p shells aren't projected on, so their neighbours' counts and shares take in part of that weight.", "The empty d shell of Cs isn't projected on, so the other atoms' shares take in part of that weight.", "These states are calculated without spin–orbit coupling, which would split Br 4p, Cs 5p, Rb 4p and Tl 6p.", "The remaining notes are on the crystal's structure and ground state.", "Without spin–orbit coupling, the gap in r²SCAN+rVV10 of a halide of Tl or Pb is typically about 10% too narrow.", "With spin–orbit coupling a gap in r²SCAN+rVV10 is usually too narrow, so it needn't be nearer the real one than the gap without."], "values": {"filled_shells": {"Cs 5p": {"electrons_per_atom": 6.0, "centre_eV": -7.08, "lower_mark_eV": -7.2, "upper_mark_eV": -6.9}, "Rb 4p": {"electrons_per_atom": 6.0, "centre_eV": -9.75, "lower_mark_eV": -9.8, "upper_mark_eV": -9.7}, "Tl 6s": {"electrons_per_atom": 2.0, "centre_eV": -3.42, "lower_mark_eV": -4.3, "upper_mark_eV": -0.2}, "Tl 6p": {"electrons_per_atom": 0.8, "centre_eV": null, "lower_mark_eV": null, "upper_mark_eV": -1.4}, "Br 4p": {"electrons_per_atom": 5.6, "centre_eV": -1.35, "lower_mark_eV": -2.4, "upper_mark_eV": -0.6}}, "shares_within_0.3_eV_of_the_valence_band_top_percent": {"Br 4p": 70, "Tl 6s": 27, "the rest": 3}, "shares_within_0.3_eV_of_the_conduction_band_bottom_percent": {"Tl 6p": 66, "Br 4p": 2, "the rest": 31}, "shares_of_the_highest_filled_state_percent": {"Br 4p": 70, "Tl 6s": 27, "the rest": 3}, "shares_of_the_lowest_empty_state_percent": {"Tl 6p": 63, "Br 4p": 1, "the rest": 36}}, "structure": {"cell": {"a": 8.328, "b": 4.825, "c": 8.38, "beta": 109.5}, "sites": [["Cs", "1a", 0, 0, 0], ["Rb", "1f", 0, 0.5, 0.5], ["Tl", "1e", 0.5, 0.5, 0], ["Tl", "1g", 0.5, 0, 0.5], ["Br", "2m", 0.2628, 0, 0.7476], ["Br", "2n", 0.2685, 0.5, 0.263]], "relaxed_in": "r²SCAN+rVV10", "starting_structure": "a calculated one from the Alexandria database"}, "ground_state": {"method": "r²SCAN+rVV10", "program": "our DFT code", "energy_above_hull_meV_per_atom": 40, "magnetic_order": "none"}, "notes_on_the_results": {"notes": ["Part of Tl 6p lies far down, among the s bands, which pull its lower mark down to −13.6 eV, and can pull its centre too, which comes out at −3.45 eV, so neither is given as a value.", "The highest energy at which Cs 5p holds most of the states is −7.00 eV, and the next band begins 2.65 eV above that. The highest energy at which Rb 4p holds most of the states is −9.75 eV, with no empty range between that and the next filled states."]}, "run_times": {"this_property": ["Our DFT code, r²SCAN+rVV10 single point with density of states (8 atoms, 80 k-points, 588-point k-mesh for the density of states): 25 s on 16 vCPUs (Intel Xeon)."]}}